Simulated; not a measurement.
{"formula": "Hf4MnIn3", "space_group": "P4/mmm", "property": "orbital make-up of the electronic states", "method": {"name": "r²SCAN, with Löwdin's projections of the states", "program": "our DFT code", "known_error": "In our tests on 61 crystals, our DFT code and VASP agreed within 0.05 eV on a centre and 1 point on a share nine times in ten, but another choice of orbitals often changes a share by 10 to 60% of itself, and typically moves a centre by 0.1 eV, or by 0.3 for an early metal's d and 0.7 for a metal's p."}, "notes": ["Our DFT code projects the states on free atoms' orbitals, made orthogonal by Löwdin's method, and our own script averages over energy, so counts and shares are approximate.", "A shell's centre is the mean energy of the middle 80% of its filled states, over all its element's atoms, and its marks are the means around their 10% and 90% points. Its count includes its share of the bonds, so a formally empty shell has one too.", "Energies are from the Fermi level, and states are counted down to −12 eV, or −17 for Hf 5d, In 5s and In 5p. A shell may have gaps between its marks, so its centre is a mean and needn't be a level. Weight in a distant band can pull a mark far out, and the centre too.", "Densities of states are of both spins, and are converged to about 5%, except beside narrow peaks and in dips. Those at the Fermi level are averaged over about 0.1 eV, so beside a steep edge they take in its tail.", "The rest of the states lies in shells that aren't named, such as most elements' outer s, or in no orbital, as between the atoms. Most metals' empty p shells aren't projected on, so their neighbours' counts and shares take in part of that weight.", "These states are calculated without spin–orbit coupling, which would split Hf 5d and In 5p.", "The remaining notes are on the crystal's structure and ground state.", "r²SCAN can give a metal moments that are too large, or that the real one lacks, and can choose the wrong order."], "caution": "The crystal's structure or ground state is in some doubt; see the notes after the results.", "structure": {"cell": {"a": 3.086, "c": 17.331}, "sites": [["Hf", "2g", 0, 0, 0.1088], ["Hf", "2g", 0, 0, 0.3721], ["Mn", "1c", 0.5, 0.5, 0], ["In", "1d", 0.5, 0.5, 0.5], ["In", "2h", 0.5, 0.5, 0.2426]], "relaxed_in": "r²SCAN", "starting_structure": "a calculated one from the Alexandria database"}, "values": {"filled_shells": {"Hf 5d": {"electrons_per_atom": 3.1, "centre_eV": -1.81, "lower_mark_eV": -4.8, "upper_mark_eV": -0.3}, "Mn 3d": {"electrons_per_atom": 5.5, "centre_eV": -2.7, "lower_mark_eV": -3.7, "upper_mark_eV": -1.0}, "In 5s": {"electrons_per_atom": 1.0, "centre_eV": -6.32, "lower_mark_eV": -8.8, "upper_mark_eV": -2.9}, "In 5p": {"electrons_per_atom": 2.3, "centre_eV": -3.13, "lower_mark_eV": -7.1, "upper_mark_eV": -0.8}}, "states_at_the_fermi_level_per_eV_per_atom": 0.54, "mean_states_per_eV_per_atom_in_ranges_from_the_fermi_level": {"−1.5 to 0 eV": 0.73, "−0.3 to 0 eV": 0.74, "0 to 0.3 eV": 0.43, "0 to 1.5 eV": 0.67}, "shares_at_the_fermi_level_percent": {"Hf 5d": 68, "In 5p": 14, "Mn 3d": 7, "In 5s": 1, "the rest": 9}, "states_at_the_fermi_level_per_eV_per_atom_of_its_element": {"Hf 5d": 0.74, "Mn 3d": 0.3, "In 5s": 0.016, "In 5p": 0.2}}, "ground_state": {"method": "r²SCAN", "program": "our DFT code", "energy_above_hull_meV_per_atom": 32, "magnetic_order": "ferromagnetic", "kind_of_order_is_decided_in_this_method": false}, "notes_on_the_results": {"notes": ["Within 1.5 eV of the Fermi level the density of states, per eV and atom and averaged over about 0.1 eV, is highest (1.06) at +1.10 eV. Within 1.5 eV of the Fermi level it is lowest (0.40) at +0.25 eV.", "The remaining notes are on the crystal's structure and ground state.", "The magnetic order is undecided, since the lowest states are too close to rank with confidence."]}, "run_times": {"this_property": ["Our DFT code, r²SCAN single point with density of states (8 atoms, 432 k-points, 1,764-point k-mesh for the density of states, spin-polarised): 46 s on 16 vCPUs (AMD EPYC)."]}}